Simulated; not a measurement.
{"formula": "Sc6RhAg", "space_group": "I4/mmm", "property": "Bader charges", "method": {"name": "r²SCAN, with Bader's analysis of an all-electron density by linearised augmented plane waves (LAPW), on the structure that was relaxed by PAW", "program": "The DFT code, after a first analysis in the DFT code", "known_error": "LAPW is used since a first analysis by PAW showed a very flat density between the atoms. There a small change of the density can create, remove or multiply the electrons outside the atoms, and the DFT code warns that even a small error or strain can change an atom's charge by over 1 e. We give no figure for LAPW's own error, and these values are for one functional, one volume and one k-mesh, and for its default basis. A larger basis can still change or remove a faint maximum."}, "notes": ["Sites are numbered by element in the order of the structure's list, and are given only where an element's atoms differ by 0.05 e or more.", "A Bader charge is not an oxidation state: in a salt it's usually smaller, and in an alloy it also counts how the atoms share the space.", "Our own script averages the atoms' charges, and gives any maximum of the density on a bond between two like atoms of a non-metal or metalloid to those atoms.", "Electrons between the atoms, as in an electride, count as an atom's unless the density has a maximum there.", "The remaining notes are on the crystal's structure and ground state.", "r²SCAN can give a metal moments that are too large, or that the real one lacks, and can choose the wrong order."], "values": {"mean_charges_e": {"Sc": 0.7, "Rh": -2.45, "Ag": -1.78}, "charges_of_unlike_sites_e": {"Sc1": 0.02, "Sc2": 1.04}, "mean_basin_volumes_Å3": {"Sc": 18.9, "Rh": 31.8, "Ag": 28.2}}, "structure": {"cell": {"a": 4.727, "c": 15.54}, "sites": [["Sc", "4e", 0, 0, 0.2483], ["Sc", "8g", 0, 0.5, 0.1033], ["Rh", "2a", 0, 0, 0], ["Ag", "2b", 0, 0, 0.5]], "relaxed_in": "r²SCAN", "starting_structure": "a calculated one from the Alexandria database"}, "ground_state": {"method": "r²SCAN", "program": "dft", "energy_above_hull_meV_per_atom": 82, "magnetic_order": "antiferromagnetic"}, "notes_on_the_results": {"notes": ["LAPW finds no maxima of the density that belong to no atom, but a small change of the density could create some.", "A run by PAW on the same build, with a cutoff of 700 eV, has no electrons outside the atoms, and the same charges within 0.02 e.", "The LAPW run was spin-polarised, and its cell of 16 atoms ended with an absolute magnetisation of 8.45 μB, for the first analysis's 8.43."]}, "run_times": {"this_property": ["r²SCAN single point with Bader charges (16 atoms, 256 k-points, spin-polarised): 60 s on 16 vCPUs (Intel Xeon).", "r²SCAN all-electron LAPW single point with Bader charges (16 atoms, 256 k-points, spin-polarised): 15 min on 4 vCPUs (Intel Xeon).", "r²SCAN single point with Bader charges (16 atoms, 256 k-points, spin-polarised, 700 eV cutoff): 3.5 min on 4 vCPUs (Intel Xeon).", "Together these used 90 vCPU-minutes."]}}